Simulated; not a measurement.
{"formula": "CuZn2TeO6", "space_group": "P2_1/c", "property": "infrared spectrum", "method": {"name": "r²SCAN, from the harmonic vibrations at Γ and the Born charges, with those charges from Berry phases, and with the electronic permittivity in HSE06", "program": "dft", "known_error": "In our tests of r²SCAN on 200 measured infrared and Raman lines of 41 crystals, half of the frequencies were within 1.6% and nine in ten within 7%, soft ones worst, but no intensity was compared with a measurement; none of those tests was on a magnet."}, "notes": ["By symmetry, the optical modes are 12Ag + 12Bg, seen in Raman spectra alone; and 17Au + 16Bu, seen in infrared spectra alone.", "Only a few kinds of bond are examined in naming a mode's motion, so it may also stretch others.", "The magnetic order has less symmetry than the atoms, and the modes are averaged over its domains, so any splitting that it causes is left out.", "The lines are at their harmonic, transverse frequencies. Stability away from Γ wasn't calculated. Intensities are areas, averaged over directions and for a mole of the formula as it's written. A relative one has the largest as 100, and is null where symmetry forbids the line. Brackets give the direction of the field that is absorbed. Only the main shares of the kinetic energy are given.", "The values leave out spin–orbit coupling.", "The remaining notes are on the crystal's structure and ground state.", "r²SCAN can choose the wrong magnetic order, or give one to a crystal that really has none."], "caution": "Some of these results are doubtful; see the notes after them.", "structure": {"cell": {"a": 4.964, "b": 5.069, "c": 9.835, "beta": 120.05}, "sites": [["Cu", "2a", 0, 0, 0], ["Zn", "4e", 0.252, 0.0357, 0.7349], ["Te", "2d", 0.5, 0, 0.5], ["O", "4e", 0.1561, 0.1138, 0.3031], ["O", "4e", 0.2362, 0.6925, 0.0542], ["O", "4e", 0.4185, 0.2059, 0.1053]], "relaxed_in": "r²SCAN", "starting_structure": "a calculated one from the Alexandria database"}, "values": {"infrared_active_lines": 33, "strongest_line_cm-1": 445, "its_intensity_km_per_mol": 653, "total_intensity_km_per_mol": 6197, "highest_polar_longitudinal_frequency_cm-1": 802, "lines": [{"frequency_cm-1": 78, "symmetry": "Bu (⊥ b)", "relative_intensity": 10, "raman_active": false, "kinetic_energy": "Te 42%, O 34%, Cu 18%"}, {"frequency_cm-1": 94, "symmetry": "Au (∥ b)", "relative_intensity": 2, "raman_active": false, "kinetic_energy": "Te 33%, Zn 29%, Cu 21%"}, {"frequency_cm-1": 94, "symmetry": "Ag", "relative_intensity": null, "raman_active": true, "kinetic_energy": "Zn 73%, O 27%"}, {"frequency_cm-1": 119, "symmetry": "Au (∥ b)", "relative_intensity": 1, "raman_active": false, "kinetic_energy": "Cu 74%"}, {"frequency_cm-1": 131, "symmetry": "Ag", "relative_intensity": null, "raman_active": true, "kinetic_energy": "Zn 84%, O 16%"}, {"frequency_cm-1": 131, "symmetry": "Bu (⊥ b)", "relative_intensity": 4, "raman_active": false, "kinetic_energy": "Cu 78%"}, {"frequency_cm-1": 139, "symmetry": "Bg", "relative_intensity": null, "raman_active": true, "kinetic_energy": "Zn 84%, O 16%"}, {"frequency_cm-1": 141, "symmetry": "Bu (⊥ b)", "relative_intensity": 4, "raman_active": false, "kinetic_energy": "Zn 49%, Cu 40%"}, {"frequency_cm-1": 142, "symmetry": "Au (∥ b)", "relative_intensity": 2, "raman_active": false, "kinetic_energy": "Zn 88%"}, {"frequency_cm-1": 151, "symmetry": "Au (∥ b)", "relative_intensity": 7, "raman_active": false, "kinetic_energy": "Cu 62%, Zn 28%"}, {"frequency_cm-1": 152, "symmetry": "Ag", "relative_intensity": null, "raman_active": true, "kinetic_energy": "O 63%, Zn 37%"}, {"frequency_cm-1": 164, "symmetry": "Bu (⊥ b)", "relative_intensity": 52, "raman_active": false, "kinetic_energy": "Zn 48%, O 28%"}, {"frequency_cm-1": 169, "symmetry": "Au (∥ b)", "relative_intensity": 2, "raman_active": false, "kinetic_energy": "Zn 43%, Te 25%, Cu 21%"}, {"frequency_cm-1": 174, "symmetry": "Bg", "relative_intensity": null, "raman_active": true, "kinetic_energy": "Zn 89%"}, {"frequency_cm-1": 175, "symmetry": "Au (∥ b)", "relative_intensity": 0, "raman_active": false, "kinetic_energy": "Te 65%, O 26%"}, {"frequency_cm-1": 184, "symmetry": "Bu (⊥ b)", "relative_intensity": 9, "raman_active": false, "kinetic_energy": "Zn 57%, Cu 19%"}, {"frequency_cm-1": 202, "symmetry": "Bg", "relative_intensity": null, "raman_active": true, "kinetic_energy": "Zn 78%, O 22%"}, {"frequency_cm-1": 213, "symmetry": "Au (∥ b)", "relative_intensity": 26, "raman_active": false, "kinetic_energy": "O 60%, Zn 26%"}, {"frequency_cm-1": 215, "symmetry": "Ag", "relative_intensity": null, "raman_active": true, "kinetic_energy": "Zn 68%, O 32%"}, {"frequency_cm-1": 216, "symmetry": "Bg", "relative_intensity": null, "raman_active": true, "kinetic_energy": "O 70%, Zn 30%"}, {"frequency_cm-1": 218, "symmetry": "Bu (⊥ b)", "relative_intensity": 62, "raman_active": false, "kinetic_energy": "Zn 32%, Cu 31%, O 31%"}, {"frequency_cm-1": 254, "symmetry": "Ag", "relative_intensity": null, "raman_active": true, "kinetic_energy": "O 69%, Zn 31%"}, {"frequency_cm-1": 275, "symmetry": "Au (∥ b)", "relative_intensity": 3, "raman_active": false, "kinetic_energy": "O 63%, Te 23%"}, {"frequency_cm-1": 281, "symmetry": "Bg", "relative_intensity": null, "raman_active": true, "kinetic_energy": "O 94%"}, {"frequency_cm-1": 285, "symmetry": "Au (∥ b)", "relative_intensity": 4, "raman_active": false, "kinetic_energy": "O 53%, Zn 23%, Te 16%"}, {"frequency_cm-1": 298, "symmetry": "Bu (⊥ b)", "relative_intensity": 14, "raman_active": false, "kinetic_energy": "O 38%, Te 35%, Cu 22%"}, {"frequency_cm-1": 300, "symmetry": "Bg", "relative_intensity": null, "raman_active": true, "kinetic_energy": "O 97%"}, {"frequency_cm-1": 307, "symmetry": "Ag", "relative_intensity": null, "raman_active": true, "kinetic_energy": "O 98%"}, {"frequency_cm-1": 310, "symmetry": "Au (∥ b)", "relative_intensity": 31, "raman_active": false, "kinetic_energy": "O 72%, Te 19%"}, {"frequency_cm-1": 319, "symmetry": "Bu (⊥ b)", "relative_intensity": 62, "raman_active": false, "kinetic_energy": "O 57%, Te 20%, Cu 18%"}, {"frequency_cm-1": 326, "symmetry": "Bu (⊥ b)", "relative_intensity": 0, "raman_active": false, "kinetic_energy": "O 39%, Te 33%, Zn 20%"}, {"frequency_cm-1": 331, "symmetry": "Au (∥ b)", "relative_intensity": 1, "raman_active": false, "kinetic_energy": "Cu 42%, O 38%, Te 18%"}, {"frequency_cm-1": 345, "symmetry": "Bu (⊥ b)", "relative_intensity": 14, "raman_active": false, "kinetic_energy": "O 79%, Te 16%"}, {"frequency_cm-1": 429, "symmetry": "Au (∥ b)", "relative_intensity": 44, "raman_active": false, "kinetic_energy": "O 81%", "motion": "stretches Cu–O"}, {"frequency_cm-1": 432, "symmetry": "Bg", "relative_intensity": null, "raman_active": true, "kinetic_energy": "O 97%"}, {"frequency_cm-1": 435, "symmetry": "Ag", "relative_intensity": null, "raman_active": true, "kinetic_energy": "O 99%", "motion": "stretches Cu–O"}, {"frequency_cm-1": 445, "symmetry": "Bu (⊥ b)", "relative_intensity": 100, "raman_active": false, "kinetic_energy": "O 88%", "motion": "stretches Cu–O"}, {"frequency_cm-1": 467, "symmetry": "Bu (⊥ b)", "relative_intensity": 93, "raman_active": false, "kinetic_energy": "O 67%, Te 16%, Cu 16%"}, {"frequency_cm-1": 470, "symmetry": "Bg", "relative_intensity": null, "raman_active": true, "kinetic_energy": "O 98%"}, {"frequency_cm-1": 470, "symmetry": "Au (∥ b)", "relative_intensity": 91, "raman_active": false, "kinetic_energy": "O 79%, Te 17%"}, {"frequency_cm-1": 472, "symmetry": "Ag", "relative_intensity": null, "raman_active": true, "kinetic_energy": "O 97%"}, {"frequency_cm-1": 479, "symmetry": "Ag", "relative_intensity": null, "raman_active": true, "kinetic_energy": "O 99%"}, {"frequency_cm-1": 527, "symmetry": "Au (∥ b)", "relative_intensity": 6, "raman_active": false, "kinetic_energy": "O 90%"}, {"frequency_cm-1": 531, "symmetry": "Bu (⊥ b)", "relative_intensity": 34, "raman_active": false, "kinetic_energy": "O 94%"}, {"frequency_cm-1": 543, "symmetry": "Bg", "relative_intensity": null, "raman_active": true, "kinetic_energy": "O 98%"}, {"frequency_cm-1": 590, "symmetry": "Ag", "relative_intensity": null, "raman_active": true, "kinetic_energy": "O 100%", "motion": "stretches Te–O"}, {"frequency_cm-1": 594, "symmetry": "Bu (⊥ b)", "relative_intensity": 43, "raman_active": false, "kinetic_energy": "O 94%", "motion": "stretches Te–O"}, {"frequency_cm-1": 602, "symmetry": "Bg", "relative_intensity": null, "raman_active": true, "kinetic_energy": "O 100%", "motion": "stretches Te–O"}, {"frequency_cm-1": 610, "symmetry": "Au (∥ b)", "relative_intensity": 75, "raman_active": false, "kinetic_energy": "O 93%", "motion": "stretches Te–O"}, {"frequency_cm-1": 631, "symmetry": "Ag", "relative_intensity": null, "raman_active": true, "kinetic_energy": "O 100%", "motion": "stretches Te–O"}, {"frequency_cm-1": 634, "symmetry": "Bu (⊥ b)", "relative_intensity": 53, "raman_active": false, "kinetic_energy": "O 91%", "motion": "stretches Te–O"}, {"frequency_cm-1": 651, "symmetry": "Bg", "relative_intensity": null, "raman_active": true, "kinetic_energy": "O 98%", "motion": "stretches Te–O"}, {"frequency_cm-1": 671, "symmetry": "Au (∥ b)", "relative_intensity": 0, "raman_active": false, "kinetic_energy": "O 84%", "motion": "stretches Te–O"}, {"frequency_cm-1": 753, "symmetry": "Ag", "relative_intensity": null, "raman_active": true, "kinetic_energy": "O 100%", "motion": "stretches Te–O and Cu–O"}, {"frequency_cm-1": 756, "symmetry": "Au (∥ b)", "relative_intensity": 46, "raman_active": false, "kinetic_energy": "O 91%", "motion": "stretches Te–O and Cu–O"}, {"frequency_cm-1": 756, "symmetry": "Bg", "relative_intensity": null, "raman_active": true, "kinetic_energy": "O 100%", "motion": "stretches Te–O and Cu–O"}, {"frequency_cm-1": 757, "symmetry": "Bu (⊥ b)", "relative_intensity": 54, "raman_active": false, "kinetic_energy": "O 92%", "motion": "stretches Cu–O and Te–O"}]}, "ground_state": {"method": "r²SCAN", "program": "dft", "energy_above_hull_meV_per_atom": 33, "magnetic_order": "antiferromagnetic"}, "notes_on_the_results": {"notes": ["Those differ slightly, which adds to the error of any difference between the runs, and can by itself fail a check.", "The field's k-mesh was a little too coarse. So HSE06's response is corrected by half of the change that PBEsol+U shows from that mesh to a converged one, since HSE06's electronic permittivity changed by about that share in our tests. Uncorrected, the mean electronic permittivity is 4.13. In our tests HSE06's electronic permittivity was 5% below the measured one in MnO, and 7 to 25% below PBEsol+U's in four oxides.", "The second strongest line, at 467 cm⁻¹, is 93% as strong as the strongest, so a small error could make them change places.", "The Born charges, as means over directions and each element's atoms, are 2.07 for Cu, 2.40 for Zn, 5.32 for Te and −2.03 for O. A line's dipole needn't follow from the mean Born charges, since their principal values run from 1.28 to 2.53 for Cu and from −2.79 to −1.46 for O.", "The remaining notes are on the crystal's structure and ground state.", "Without a U, the gap in r²SCAN of a compound with moments on an open d shell can be several times too narrow."]}, "run_times": {"this_property": ["r²SCAN finite-difference Γ-point phonons with their ground state (40 atoms, 32 k-points, spin-polarised): 35 min on 16 vCPUs (Intel Xeon).", "r²SCAN single point with Berry-phase polarisation, 61 runs (40 atoms, 72 k-points, spin-polarised): 37 s to 2.6 min each on 16 vCPUs (Intel Xeon), summing to 96 min.", "HSE06 single point (40 atoms, 12 k-points, spin-polarised): 1.8 min on 16 vCPUs (Intel Xeon).", "HSE06 DFPT permittivity and Born charges with their ground state (40 atoms, 12 k-points, spin-polarised): 67 min on 32 vCPUs (Intel Xeon).", "PBEsol+U single point, 2 runs (40 atoms, 24 k-points, spin-polarised): 50 to 52 s each on 4 vCPUs (Intel Xeon).", "PBEsol+U single point (40 atoms, 96 k-points, spin-polarised): 70 s on 16 vCPUs (Intel Xeon).", "PBEsol+U search for the lowest filling of the orbitals (40 atoms, 6 k-points, spin-polarised, light settings): 56 s on 4 vCPUs (Intel Xeon).", "PBEsol+U single point with band energies, 2 runs (40 atoms, 96 k-points, spin-polarised): 85 s (bands at 16 k-points) and 2.4 min (bands at 68 k-points) on 16 vCPUs (Intel Xeon).", "PBEsol+U DFPT permittivity and Born charges with their ground state (40 atoms, 12 k-points, spin-polarised): 11 min on 16 vCPUs (Intel Xeon).", "PBEsol+U DFPT permittivity and Born charges with their ground state (40 atoms, 32 k-points, further k-points of its own for the field's response, spin-polarised): 8.5 min on 16 vCPUs (Intel Xeon).", "Together these used 78 vCPU-hours."]}}